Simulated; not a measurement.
{"formula": "Ba2MgSbAs", "space_group": "Cmc2_1", "property": "Mössbauer parameters", "of": {"nucleus": "121Sb"}, "method": {"name": "r²SCAN+rVV10", "program": "dft", "known_error": "In our tests its isomer shifts missed 16 measured ones by 0.5 mm/s on average, and its quadrupole couplings missed 83 measured ones of various elements, three of them Sb's, by 10% in the median."}, "notes": ["The parameters are for atoms at rest. Velocities are for the γ ray of 37.13 keV. The coupling is eQVzz, for the ground level's tabulated quadrupole moment Q of −543 mb (Stone, IAEA, INDC(NDS)-0833, 2021).", "The isomer shift is against InSb, from the density at the nucleus by a straight line that is fitted to the measured shifts of 16 sites. In our tests that line put InSb itself at +0.47 mm/s, and not at zero. How well it ranks similar crystals hasn't been tested.", "Spin–orbit coupling is left out, which can move the gradients at and beside Sb. In our tests it moved some heavy elements' by next to nothing, and Bi's in Bi₂Se₃ by over half.", "The remaining notes are on the crystal's structure and ground state.", "Without spin–orbit coupling, a narrow gap in r²SCAN+rVV10 of a compound of Sb, Te, Hg or Tl can be too wide as well as too narrow.", "With spin–orbit coupling a gap in r²SCAN+rVV10 is usually too narrow, so it needn't be nearer the real one than the gap without."], "values": {"sites": {"Sb": {"isomer_shift_mm_per_s": 1.19, "quadrupole_coupling_mm_per_s": 3.82, "Vzz_1e21_V_per_m2": -8.72, "asymmetry": 0.14, "Vzz_axis": "at 81° to its shortest bond (to Mg)"}}}, "structure": {"cell": {"a": 4.781, "b": 18.314, "c": 7.948}, "sites": [["Ba", "4a", 0, 0.0312, 0], ["Ba", "4a", 0, 0.1958, 0.2936], ["Mg", "4a", 0, 0.4087, 0.1375], ["Sb", "4a", 0, 0.1695, 0.723], ["As", "4a", 0, 0.4449, 0.7957]], "relaxed_in": "r²SCAN+rVV10", "starting_structure": "a calculated one from the Open Quantum Materials Database"}, "ground_state": {"method": "r²SCAN+rVV10", "program": "dft", "energy_above_hull_meV_per_atom": 30, "magnetic_order": "none"}, "notes_on_the_results": {"notes": ["By Löwdin's projections, Sb's valence shell holds 1.59 s and 4.29 p electrons, of which the p orbital along the axis of Vzz holds 1.43 electrons, and the two across it 1.43 each on average. These counts move charge from anions to cations, so they compare only between sites with like neighbours, and to about 0.03 electron. In our tests an imbalance of under 0.2 electron followed the gradient poorly. In a few test crystals an s electron was worth about −19 mm/s of shift, and a p electron +1."]}, "run_times": {"this_property": ["r²SCAN+rVV10 single point with electric field gradients (10 atoms, 144 k-points): 39 s on 4 vCPUs (AMD EPYC).", "r²SCAN+rVV10 single point (10 atoms, 144 k-points): 51 s on 4 vCPUs (AMD EPYC).", "Together these used 6.0 vCPU-minutes."]}}